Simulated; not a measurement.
{"formula": "TbCu(SO4)(OH)3", "space_group": "Pnma", "property": "effective masses", "method": {"name": "r²SCAN without spin–orbit coupling or phonons, as the bare bands' conductivity masses, averaged over each edge's carriers at 300 K", "program": "Our DFT code and BoltzTraP2 26.3.1"}, "notes": ["A carrier's mass is the harmonic mean over directions.", "The distance to the next band is the least at one k-point, among the states within 0.1 eV of the edge.", "A density-of-states mass is that of one band with both spins which would hold as many carriers.", "Real 4f levels, which are left out, can lie within the gap, and then take the place of a band edge.", "The moments are held in their order, which a real crystal may have lost at 300 K. Another order, even of nearly the same energy, can halve or double a heavy mass.", "Values are capped at 50 mₑ. A heavier mass is only rough, and the interpolation's noise can make it far too light.", "Coordinates of k are in the reciprocal axes of the conventional cell.", "The remaining notes are on the crystal's structure and ground state.", "Tb is calculated as trivalent, with its 4f electrons held in the core, so their moment and levels are left out. Its PAW file is pslibrary's, regenerated with an added f projector that was set by agreement with VASP.", "Tb's filled 4f level can really lie above the anions' bands, and narrow the gap greatly.", "r²SCAN can choose the wrong magnetic order, or give one to a crystal that really has none."], "caution": "Some of these results are doubtful; see the notes after them.", "structure": {"cell": {"a": 14.09, "b": 6.174, "c": 6.322}, "sites": [["Tb", "4c", 0.081, 0.25, 0.4356], ["Cu", "4a", 0, 0, 0], ["H", "4c", 0.1325, 0.25, -0.0414], ["H", "8d", 0.1012, 0.5719, 0.719], ["S", "4c", 0.3064, 0.25, 0.7312], ["O", "4c", 0.0801, 0.25, 0.0591], ["O", "4c", 0.2021, 0.25, 0.6988], ["O", "4c", 0.3575, 0.25, 0.5284], ["O", "8d", 0.0383, 0.512, 0.6999], ["O", "8d", 0.169, 0.5556, 0.3569]], "relaxed_in": "r²SCAN", "starting_structure": "a measured one from the Crystallography Open Database"}, "values": {"electron_mass_mₑ": 23, "electron_masses_by_direction_mₑ": {"along b": 9.9, "along c": 34, "along a": "over 50"}, "electron_density_of_states_mass_mₑ": 12, "effective_density_of_conduction_states_at_300_K_per_cm3": 1.1e+21, "conduction_bottom_at": "Γ", "distance_to_the_next_conduction_band_of_its_spin_eV": 0.0, "distance_to_the_conduction_bottom_of_the_other_spin_eV": 2.64, "hole_mass_mₑ": 3.4, "hole_masses_by_direction_mₑ": {"along b": 1.9, "along c": 2.9, "along a": "over 50"}, "hole_density_of_states_mass_mₑ": 3.5, "effective_density_of_valence_states_at_300_K_per_cm3": 1.7e+20, "valence_top_at": "zone-boundary point k = (0, 0, 0.5)", "distance_to_the_next_valence_band_of_its_spin_eV": 0.0, "distance_to_the_valence_top_of_the_other_spin_eV": 0.34}, "ground_state": {"method": "r²SCAN", "program": "our DFT code", "energy_above_hull_meV_per_atom": 2, "magnetic_order_without_4f_moments": "ferromagnetic", "kind_of_order_is_decided_in_this_method": false}, "notes_on_the_results": {"notes": ["Electrons, whose edge lies at Γ: 9.88 mₑ along b, 33.7 along c and over 750 along a, with a harmonic mean of 22.7. Their density-of-states mass, that of one band with both spins which would hold as many carriers as all their valleys do, is 12.5 mₑ. Two bands of one spin meet at the edge, to within 5 meV. The other spin's edge lies about 2.64 eV higher.", "Holes, whose edge lies at the zone-boundary point k = (0, 0, 0.5): 1.90 mₑ along b, 2.88 along c and 660 along a, with a harmonic mean of 3.43. Their density-of-states mass, that of one band with both spins which would hold as many carriers as all their valleys do, is 3.52 mₑ. Two bands of one spin meet at the edge, to within 5 meV. The other spin's edge lies about 0.34 eV lower.", "The gap of these bands, 1.67 eV, is well under HSE06's, 4.15, but HSE06 can overstate the gaps of such compounds, so either may be the nearer.", "The remaining notes are on the crystal's structure and ground state.", "The magnetic order is undecided, since the lowest states are too close to rank with confidence.", "Without a U, the gap in r²SCAN of a compound with moments on an open d shell can be several times too narrow."], "on_the_method": {"known_error": "We have no test on magnets or on bands as narrow as its electrons' and holes', whose masses depend strongly on the functional, and whose real carriers often hop as small polarons."}}, "run_times": {"this_property": ["Our DFT code, r²SCAN single point with band energies, 8 runs (52 atoms, 72 k-points, spin-polarised): from 39 s (bands at 2 k-points) to 3.0 min (bands at 160 k-points) on 16 vCPUs (AMD EPYC), summing to 16 min.", "BoltzTraP2, band interpolation and Boltzmann transport (52 atoms, 12 bands, 262 irreducible k-points): 4 s on 4 vCPUs (AMD EPYC).", "Together these used 4.2 vCPU-hours."]}}